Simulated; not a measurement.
{"formula": "Cr2GaC", "space_group": "R3m", "property": "relaxed structure and formation energy", "method": {"name": "r²SCAN", "program": "dft", "known_error": "On magnetic metals in our tests, it missed measured formation enthalpies by 0.08 eV per atom and volumes by 2% on average. Its competing phases and elements may have used one too. Put on one zero, their energies agreed within 0.13 meV per atom in nine of ten, but about one magnetic run in fifty ended in another state."}, "notes": ["A learned potential took the relaxation's first steps, and DFT finished it. No distortion of lower symmetry was looked for, except any that an order of spins or orbitals brings, so the crystal may be unstable against one.", "The hull is built from a list of measured and predicted phases of these elements, in the same method. Most of those were relaxed by a learned potential and then loosely by DFT, which in a few left the potential's cell as it was.", "In our tests the cohesive energies of 22 transition metals missed by 0.4 eV per atom on average, and a compound carries its elements' errors in proportion.", "The states at the Fermi level are averaged over about 0.1 eV.", "A label such as Cr1 counts that element's sites, in the structure's order.", "r²SCAN puts the magnetic metals Cr, Fe and Co too low in energy beside many of their compounds, so one that has been made can seem unstable, most of all where that element is among its competing phases. In our tests, the formation energies of CoSb, Co₂P, Zr₂Co, HfCo₂, FeGe, FeSi and Cr₃Si lay about 0.1 to 0.2 eV per atom above measured ones, but those of Pt's alloys with Cr or Fe (CrPt₃, FePt, FePt₃ and Fe₃Pt) lay about as far below.", "A non-collinear magnetic order, of which none was calculated, may be lower.", "r²SCAN can give a metal moments that are too large, or that the real one lacks, and can choose the wrong order."], "caution": "Some of these results are doubtful; see the notes after them.", "structure": {"cell": {"a": 2.866, "c": 19.238}, "sites": [["Cr", "3a", 0, 0, 0], ["Cr", "3a", 0, 0, 0.2167], ["Ga", "3a", 0, 0, 0.4415], ["C", "3a", 0, 0, 0.6086]], "relaxed_in": "r²SCAN", "before_relaxation": {"source": "a calculated one from the Alexandria database", "space_group": "R3m", "cell": {"a": 2.86, "c": 18.895}, "sites": [["Cr", "3a", 0, 0, 0], ["Cr", "3a", 0, 0, 0.2202], ["Ga", "3a", 0, 0, 0.4424], ["C", "3a", 0, 0, 0.61]]}}, "values": {"formation_energy_eV_per_atom": -0.073, "energy_above_hull_meV_per_atom": 31, "cohesive_energy_eV_per_atom": 4.43, "band_gap_eV": 0.0, "states_at_fermi_level_per_eV_per_atom": 0.45, "unenhanced_sommerfeld_coefficient_mJ_per_K2_per_mol_of_atoms": 1.05, "density_g_per_cm3": 6.76, "volume_Å3_per_atom": 11.4, "magnetic_order": "antiferromagnetic", "kind_of_order_is_decided_in_this_method": true, "net_moment_μB_per_formula_unit": 0.0, "dimensions_of_bonding": 3, "is_polar": true, "nearest_neighbours_Å": {"Cr–C": 2.0, "Cr–Ga": 2.66}, "neighbours": {"Cr1": "3 C at 2.00 Å, 3 Ga at 2.66 Å and 9 Cr (3 at 2.79 and 6 at 2.87 Å)", "Cr2": "3 C at 2.00 Å, 3 Ga at 2.66 Å and 9 Cr (3 at 2.79 and 6 at 2.87 Å)", "Ga": "6 Cr at 2.66 Å and 6 Ga at 2.87 Å", "C": "6 Cr at 2.00 Å [CCr₆ octahedron]"}, "lowest_mixture_of_other_formulas": [{"formula": "Cr4Ga", "space_group": "I4/m", "share_of_atoms": 0.417, "formation_energy_eV_per_atom": -0.062, "structure_is_from": "Alexandria"}, {"formula": "CrGa", "space_group": "P4/mmm", "share_of_atoms": 0.333, "formation_energy_eV_per_atom": -0.126, "structure_is_by_analogy": true}, {"formula": "C", "share_of_atoms": 0.25}], "energy_above_that_mixture_meV_per_atom": -5}, "measured": ["Measured on Cr2GaC (Cr2AlC type, P63/mmc): Sommerfeld coefficient 5.062 mJ/(K²·mol of atoms) (specific heat).", "Measured on Cr2GaC (Cr2AlC type, P63/mmc): band gap 0 eV (a metal, no gap).", "Measured on Cr2GaC (P63/mmc): density 6.81 g/cm³ (theoretical density from lattice parameters)."], "notes_on_the_results": {"notes": ["Through its 3 C, each Cr shares edges with 3 Cr, and corners with 9 Cr (Cr–C–Cr 91 to 180°). That count leaves out Ga.", "The formation energy is relative to antiferromagnetic bcc Cr, α-Ga and graphite.", "The crystal lies 31 meV per atom above another structure of this formula, one from the Materials Project in space group P6_3/mmc. That structure has a formation energy of −0.105 eV per atom and 11.9 Å³ per atom, and is listed with 8 atoms in its primitive cell. On its own mesh of k-points, that structure's gap is zero in r²SCAN. The Materials Project or the COD lists a sample in that space group.", "In its magnetic order, a distortion strains the crystal by up to 0.7% and shifts atoms by up to 0.04 Å, which is averaged out in the structure that is given."]}, "run_times": {"relaxation_and_ground_state": ["The learned potential PET-OMat, first guess at the structure, which DFT may not use (4 atoms): 10 s on 4 vCPUs (AMD EPYC).", "r²SCAN single point, 14 runs: from 7 s (4 atoms, 1,323 k-points, light settings) to 18 s (8 atoms, 675 k-points, spin-polarised, light settings) on 4 vCPUs (AMD EPYC), summing to 2.9 min.", "r²SCAN single point, 8 runs (spin-polarised): from 9 s (8 atoms, 484 k-points, light settings) to 2.2 min (16 atoms, 1,568 k-points) on 16 vCPUs (AMD EPYC), summing to 4.4 min.", "r²SCAN relaxation, 4 runs (4 atoms, spin-polarised): from 26 s (800 k-points, 9 steps) to 48 s (1,024 k-points, 11 steps) on 4 vCPUs (AMD EPYC), summing to 2.2 min.", "r²SCAN relaxation, 4 runs (spin-polarised): from 18 s (8 atoms, 432 k-points, 6 steps) to 41 s (16 atoms, 224 k-points, 8 steps) on 16 vCPUs (AMD EPYC), summing to 2.1 min.", "r²SCAN single point, 2 runs (8 atoms, spin-polarised, light settings): 49 s (800 k-points) and 70 s (686 k-points) on 16 vCPUs (AMD EPYC).", "r²SCAN single point (16 atoms, 400 k-points, spin-polarised, light settings): 4.3 min on 32 vCPUs (AMD EPYC).", "r²SCAN single point with band energies (16 atoms, 1,568 k-points, bands at 344 k-points, spin-polarised): 2.8 min on 16 vCPUs (AMD EPYC).", "Together these used 5.7 vCPU-hours."]}}